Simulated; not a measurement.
{"formula": "ThCu2In", "space_group": "P6_3/mmc", "property": "optical response and colour of a metal", "method": {"name": "r²SCAN", "program": "dft", "known_error": "In our tests on 21 metals, its reflectance near 633 nm missed the measured one by 4 percentage points in the median, but by 19 to 28 in copper, TiN and AuAl₂, and in an earlier test by 38 in VN."}, "notes": ["The spectrum is that of independent particles, without local fields or spin–orbit coupling. The free electrons' damping isn't calculated, but taken as 0.1 eV. The transitions between bands are smeared by 0.1 eV, and their lifetimes, which would smooth peaks and dips, are left out.", "A reflectance is a flat surface's at normal incidence, and the colour is that of its mirror reflection in daylight. They and ε are means over polarisations. The film is free-standing and has that mean ε, and the sunlight is AM1.5G. The sphere is far smaller than the wavelength, and a value for a range is a mean over photon energy. The dip is the lowest clear local minimum from 390 to 750 nm, and its place is only rough.", "r²SCAN puts the filled d bands of Cu too high, so any transitions from them begin too low, in a true metal by some tenths of an eV.", "The lowest plasmon is taken as the first energy at which ε₁ rises through zero with an ε₂ under 2, or under 5 if that zero is sharp. The strongest peak of energy loss can lie far higher. Over 8 eV ε₁ often grazes zero, so the plasmon can be many eV wide, and another zero could have counted. Its energy hasn't been tested against measurement."], "caution": "The crystal's structure or ground state is in some doubt; see the notes after the results.", "values": {"unscreened_plasma_energy_of_free_electrons_eV": 3.44, "least_unscreened_plasma_energy_over_polarisations_eV": 3.34, "polarisation_of_plasmon_and_onset": "none, as they are those of the mean ε", "lowest_plasmon_eV": 13.34, "interband_onset_eV": null, "reflectance_percent": {"450 nm": 52, "550 nm": 54, "633 nm": 63, "650 nm": 64}, "permittivity_at_633_nm": {"ε1": -8.8, "ε2": 22}, "dip_in_reflectance": {"wavelength_nm": 520, "reflectance_percent": 50}, "interband_ε2": {"0.5 eV": 35, "0.75 eV": 34, "1 eV": 39, "1.25 eV": 35, "1.5 eV": 33, "2 eV": 21, "3 eV": 12, "5 eV": 9.4}, "plasmonic_quality_−ε1/ε2_at_633_nm": 0.4, "colour_CIELAB": {"L*": 80, "a*": 6, "b*": 5, "C*": 7}, "sunlight_absorbed_by_an_opaque_piece_percent": 42, "daylight_through_a_10_nm_film_percent": 27, "width_of_hyperbolic_range_eV": 0.0, "absorption_of_a_small_sphere_in_water_um2_per_um3": {"400 to 700 nm": 18, "700 to 1350 nm": 3.9}, "mean_interband_ε2_from_800_to_2500_nm": 35}, "structure": {"cell": {"a": 4.62, "c": 8.62}, "sites": [["Th", "2c", "1/3", "2/3", 0.25], ["Cu", "4f", "1/3", "2/3", 0.5979], ["In", "2a", 0, 0, 0]], "relaxed_in": "r²SCAN", "starting_structure": "a calculated one from the Open Quantum Materials Database"}, "ground_state": {"method": "r²SCAN", "program": "dft", "energy_above_hull_meV_per_atom": 12, "magnetic_order": "none"}, "notes_on_the_results": {"notes": ["The free electrons' plasma energy is 3.44 eV (3.3 across c and 3.6 along c). The mean ε₁ first rises through zero at 0.54 eV, but with an ε₂ of 43 that is too damped to count as a plasmon. The lowest zero that is sharp, or has little loss, is the plasmon at 13.34 eV.", "The mean ε₂ of the transitions between bands is already over 1 at 0.3 eV, the lowest energy that is looked at, so no onset is given. A clear window, in which it stays under 1 just above the plasmon, is looked for only where the plasmon lies under 5 eV.", "At 633 nm, by axis, ε is −11 + 25i across c and −4.1 + 16i along c. Depending on the polarisation, it reflects 67% across c and 56% along c, a contrast of 11 points.", "The absorption of a small sphere of it in water has no strong, clear peak between 0.5 and 5 eV, but rises to 53 μm² per μm³ by 5 eV. The sphere's plasmon needs ε₁ near −3.5 and a small ε₂.", "From 3.24 eV to 4.20 eV, ε₁ is negative for one polarisation and positive for another, and that is the widest of several such stretches. But to count as hyperbolic it has to be larger in size than ε₂ in both, and no such range is 0.05 eV wide. Within that stretch it comes nearest at 3.92 eV, where ε is 2.3 + 11i across c and −2.3 + 10i along c.", "The remaining notes are on the crystal's structure and ground state.", "Learned potentials relaxed some other structures of this formula and put them higher, and DFT didn't calculate them, so one may still be lower."]}, "run_times": {"this_property": ["r²SCAN single point with independent-particle optics (8 atoms, 500 k-points, 135 bands, k·p interpolation between the k-points): 2.1 min on 4 vCPUs (Intel Xeon)."]}}